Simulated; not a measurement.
{"film": "amorphous La₂Si₂O₇", "guest": "K", "method": "Plane-wave PAW DFT in our DFT code, at Γ, in fixed periodic cells with one added atom of the guest. Many starts were proposed by a learned potential, and r²SCAN found every structure here, with a cutoff of 330 eV, coarse grids and a held total spin. Energies are single points at those structures, with a free spin and the program's search for lower electronic states, in r²SCAN, r²SCAN+rVV10 and PBEsol at 570 eV, and in HSE06 and DD-PBE0 at 510 eV. (The cutoffs are smooth, and the program's warnings quote their upper ends, 10% higher.) Another method may prefer another site, spin or path than r²SCAN's. DD-PBE0 is PBE0 with 1/ε∞ of exact exchange, here 0.31. A full shell with a wide gap was tested for a magnetic state only in r²SCAN. There is no spin–orbit coupling, and no thermal or zero-point term. A cell's highest filled and lowest empty Kohn–Sham levels are given where they lie at the guest, shifted for its images, which can put them outside the gap.", "cells": "The film is modelled by 6 periodic cells, with no surface, which were chosen from 8 for a low energy, a wide gap and few dangling bonds. First the learned potential PET-MAD-S 1.6 quenched them from the melt at a median rate of about 70 K/ps, with springs to keep hot anions from pairing. r²SCAN, in an earlier build of our DFT code, then aged each by keeping whichever of over 100 local disturbances lowered it, and r²SCAN+rVV10 relaxed it to zero stress. This record uses 2 of them.", "check_against_measurements": "We found no measured energy of solution or charge level to check these against. Ten ions' bonds in silica, two silicate glasses and As₂Se₃ were a mean of 3.7% from those in X-ray absorption, and mostly too long, which missed our mark of 3%. The measured ions have compensating charges nearby, which these lack, and six are in a glass of another composition.", "known_errors": "Cells scatter by a median 0.14 eV, and in 10 trials another seed's first search moved the stablest energy by a mean of 0.15 eV (each about 6% of a typical one), and at worst by 0.65 eV. In cells four times as large, 9 energies at charge +1 moved by a mean of 0.02 eV (about 1%), 16 at +2 by 0.10 eV (2%), and 10 at higher charges by 0.25 eV (5%), and at worst by 0.53 eV. About a tenth of charged sites have a potential that is centred away from the guest, and can be further off. VASP's r²SCAN, at the same structures, differed from 21 energies of solution by a mean of 0.04 eV (1.5%). A search twice as hard found a site over 0.1 eV lower for 16 of 81 charges, and ended that much higher for 3. Real films have rarer and deeper sites, and other defects, than a few small cells do, and their density may differ.", "film_alone": {"atoms_in_a_cell": {"La": 20, "O": 70, "Si": 20}, "density_g_per_cm3": 4.71, "r²SCAN_permittivity_at_Γ_as_a_median_of_three_cells": {"static": 13.55, "optical": 3.24}, "gap_at_Γ_eV": {"r²SCAN": 4.78, "r²SCAN+rVV10": 4.72, "PBEsol": 4.19, "HSE06": 6.01, "DD-PBE0": 7.32}}, "definitions": "An energy of solution is that of moving one atom from its own crystal (bcc K, relaxed in each semilocal method on a dense mesh), or from the vacuum, to the lowest site found in a cell. Any electrons go to or from the middle of that method's gap. A real contact sets another Fermi level, and each eV higher adds the charge × 1 eV, so a negative energy needn't mean that the metal dissolves. A charge is the whole cell's, and needn't be the guest's oxidation state. Its images are corrected by Kumagai and Oba's scheme. Charges from 0 to +1 were tried. A learned potential relaxed over 100 starts in a cell, in its voids and its bonds, and at each charge r²SCAN relaxed the lowest few and some others. The guest replaces no atom, so a slow reaction with the film could end lower. A charge has values only if r²SCAN leaves no loose electron, hole or spin in the film in at least half of the cells, though the film's own bonds may take up or give a pair of electrons. A level under 0 or over the gap lies in a band. Two of the film's atoms count as bonded up to 0.33 Å over their covalent radii's sum, unless both are Si, Ge, B or P and they share two or more N, O or C neighbours. A bond is listed as broken or made only if their distance also changes by over 0.5 Å, and a metal's contacts with metals, Si or Ge aren't listed.", "stablest_charge_at_mid-gap": {"r²SCAN": "+1", "r²SCAN+rVV10": "+1", "PBEsol": "+1", "HSE06": "+1", "DD-PBE0": "+1"}, "its_mean_energy_of_solution_eV": {"from_its_crystal": {"r²SCAN": -1.73, "r²SCAN+rVV10": -2.01, "PBEsol": -1.6}, "from_the_free_atom": {"r²SCAN": -2.57, "r²SCAN+rVV10": -2.92, "PBEsol": -2.53, "HSE06": -2.3, "DD-PBE0": -2.44}}, "references'_moments_μB": {"the_free_atom": 1.0}, "methods_agree_on": {"the_sign_from_its_crystal": true, "the_sign_from_the_free_atom": true}, "by_charge": {"+1": {"mean_from_its_crystal_eV": {"r²SCAN": -1.73, "r²SCAN+rVV10": -2.01, "PBEsol": -1.6}, "mean_from_the_free_atom_eV": {"r²SCAN": -2.57, "r²SCAN+rVV10": -2.92, "PBEsol": -2.53, "HSE06": -2.3, "DD-PBE0": -2.44}, "r²SCAN_lowest_sites": {"cell 1": {"from_its_crystal_eV": -1.7, "charge_correction_in_that_eV": 0.13, "film's_bonds_changed": {"broken": {"La–O": 5}, "made": {"La–O": 9}}, "neighbours_Å": "O 2.49, O 2.54, O 2.59, O 2.80, O 2.92, O 2.92, O 2.94, O 3.10, O 3.22, La 3.32", "guest's_Bader_charge_e": 0.84, "cell's_moment_μB": 0, "atoms_within_3.6_Å_of_the_guest_xyz": "O 0.05 2.28 1.00; O -0.79 -0.35 2.39; O 1.63 -1.63 1.18; O -2.69 0.29 0.69; O 0.16 1.56 -2.46; O -0.51 -2.87 0.12; O 1.47 -0.73 -2.44; O -2.33 1.23 -1.63; Si -2.36 -0.45 2.13; O -2.55 -1.45 -1.31; Si -3.12 0.00 -0.84; Si 0.65 -2.94 1.25; La -0.51 -2.16 -2.47; Si 1.54 0.80 -2.99; Si -1.37 1.27 -2.99"}, "cell 2": {"from_its_crystal_eV": -1.75, "charge_correction_in_that_eV": 0.12, "film's_bonds_changed": {"broken": {"La–O": 2}, "made": {"La–O": 2}}, "neighbours_Å": "O 2.65, O 2.66, O 2.73, O 2.75, O 2.98, O 2.99, O 3.02, O 3.06, O 3.16, O 3.22", "guest's_Bader_charge_e": 0.85, "cell's_moment_μB": 0, "atoms_within_3.6_Å_of_the_guest_xyz": "O 0.21 -0.72 -2.54; O -2.26 0.30 -1.37; O 2.33 -1.39 0.32; O 0.77 1.20 2.35; O -0.49 -1.24 2.67; O -0.54 2.14 -2.01; O -1.43 2.27 1.40; O -2.43 -1.85 0.18; O 2.88 0.81 -1.01; Si 0.20 2.62 1.82; O 1.04 3.00 0.51; Si -2.11 1.84 -1.90; Si -3.22 -0.94 -0.90; Si 3.35 -0.71 -0.69; La 2.34 -0.49 2.67"}}}}, "charges_with_no_value": {"0": "In r²SCAN an electron lies in the film, away from the guest, in most or all of the cells."}, "run_times": ["the guest's starting places, by geometry alone, 2 runs: 11 to 16 s each on 4 vCPUs (AMD EPYC).", "relaxations with a learned potential, and not DFT, 8 runs (111 atoms): 7 to 42 s each on one shared H100.", "relaxations at each charge, in r²SCAN at the searches' cutoff, in our DFT code, 2 runs (111 atoms): 698 to 1,160 s each on 8 vCPUs (AMD EPYC).", "single points in r²SCAN, then r²SCAN+rVV10, then PBEsol, with the search for lower states, in our DFT code, 4 runs (110 to 111 atoms): 94 to 222 s each on 8 vCPUs (AMD EPYC, AMD EPYC 9755, Intel Xeon).", "single points in HSE06, then DD-PBE0, with the search for lower states, in our DFT code, 2 runs (110 atoms): 14 to 22 s each on one H200.", "relaxations at each charge, in r²SCAN at the searches' cutoff, in our DFT code: 2 s on 4 vCPUs (AMD EPYC).", "single points in HSE06, then DD-PBE0, with the search for lower states, in our DFT code (111 atoms): 17 s on one H100.", "relaxations of the film with the guest taken out, in r²SCAN at the searches' cutoff, in our DFT code, 2 runs (110 atoms): 65 to 408 s each on 4 vCPUs (AMD EPYC, Intel Xeon).", "single points in r²SCAN, with the search for lower states, in our DFT code, 2 runs (110 atoms): 63 to 67 s each on 8 vCPUs (AMD EPYC, AMD EPYC 9755).", "single points in HSE06, then DD-PBE0, with the search for lower states, in our DFT code (111 atoms): 389 s on 16 vCPUs (AMD EPYC 9755).", "the free atom in r²SCAN, in our DFT code (1 atoms): 40 s on 8 vCPUs (AMD EPYC).", "the free atom in r²SCAN+rVV10, in our DFT code (1 atoms): 37 s on 8 vCPUs (AMD EPYC).", "the free atom in PBEsol, in our DFT code (1 atoms): 19 s on 8 vCPUs (AMD EPYC).", "the free atom in HSE06, in our DFT code (1 atoms): 25 s on 8 vCPUs (AMD EPYC).", "the free atom in DD-PBE0, in our DFT code (1 atoms): 37 s on 8 vCPUs (AMD EPYC).", "the guest's own crystal, relaxed in r²SCAN, in our DFT code (1 atoms): 12 s on 8 vCPUs (AMD EPYC).", "the guest's own crystal, relaxed in r²SCAN+rVV10, in our DFT code (1 atoms): 15 s on 8 vCPUs (AMD EPYC).", "the guest's own crystal, relaxed in PBEsol, in our DFT code (1 atoms): 11 s on 8 vCPUs (AMD EPYC)."]}